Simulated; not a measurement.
{"formula": "Ti3AlC2", "space_group": "P6_3/mmc", "property": "relaxed structure and ground state", "method": {"name": "LDA", "program": "dft", "in_general": "The crystal is relaxed with density functional theory in a plane-wave PAW code, using LDA, the local density approximation, with spin. DFT starts from a learned potential's guess (PET-MAD or PET-OMat) where that lies near the starting structure, and from the starting structure too where the guess goes far. A few collinear magnetic orders are tried wherever a moment survives, and the relaxation keeps the starting symmetry unless such an order lowers it. All this is at 0 K, for perfectly ordered crystals, without zero-point energy, spin–orbit coupling, a Hubbard U or long-range dispersion forces.", "caveats": ["Its PAW files were made for PBE, and in tests two programs' LDA formation energies typically differed by 0.01 eV per atom, and by 0.02 in oxides."]}, "structure": {"cell": {"a": 3.028, "c": 18.338}, "sites": [["Ti", "2a", 0, 0, 0], ["Ti", "4f", "1/3", "2/3", 0.127], ["Al", "2b", 0, 0, 0.25], ["C", "4f", "1/3", "2/3", 0.5693]], "relaxed_in": "LDA", "starting_structure": "a calculated one from the Materials Project", "before_relaxation": {"space_group": "P6_3/mmc", "cell": {"a": 3.072, "c": 18.624}, "sites": [["Ti", "2a", 0, 0, 0], ["Ti", "4f", "1/3", "2/3", 0.1274], ["Al", "2b", 0, 0, 0.25], ["C", "4f", "1/3", "2/3", 0.5695]]}}, "values": {"volume_Å3_per_atom": 12.13, "density_g_per_cm3": 4.44, "formation_energy_eV_per_atom": -0.846, "band_gap_eV": 0.0, "magnetic_order": "none"}, "notes_on_the_results": {"notes": ["Relaxed Ti₃AlC₂: space group P6_3/mmc, 12 atoms in the primitive cell, 12.13 Å³ per atom, 4.44 g/cm³", "Neighbours: Ti1 has 6 C at 2.16 Å and 12 Ti (6 at 2.91 and 6 at 3.03 Å) [TiC₆ octahedron]. Ti2 has 3 C at 2.04 Å, 3 Al at 2.85 Å and 9 Ti (3 at 2.91 and 6 at 3.03 Å). Al has 6 Ti at 2.85 Å and 6 Al at 3.03 Å [anticuboctahedron]. C has 6 Ti (3 at 2.04 and 3 at 2.16 Å) [CTi₆ octahedron, angles 88 to 96°].", "Formation energy: −0.846 eV per atom, from ω-Ti (space group P6/mmm; LDA puts this form 24 meV per atom lower than hcp Ti), fcc Al (space group Fm-3m) and graphite (space group P6_3/mmc).", "Magnetism: no moments. No lower state came from starting with parallel spins.", "Band gap (LDA): none, so it is a metal. Its electrons could fill whole bands, but these overlap the next by at least 1.58 eV. The density of states at the Fermi level, averaged over about 0.1 eV, is 0.29 per eV per atom."]}, "run_times": {"this_calculation": ["LDA single point, 5 runs (12 atoms): from 11 s (288 k-points, light settings) to 18 s (288 k-points, spin-polarised, light settings) on 4 vCPUs (Intel Xeon), summing to 67 s.", "LDA relaxation (12 atoms, 288 k-points, 7 steps): 23 s on 4 vCPUs (Intel Xeon).", "LDA single point with band energies (12 atoms, 507 k-points, bands at 162 k-points): 36 s on 4 vCPUs (Intel Xeon).", "Together these used 8.4 vCPU-minutes."]}}